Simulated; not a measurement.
{"formula": "BaLaCuCmO5", "space_group": "Cmmm", "property": "effective masses", "method": {"name": "r²SCAN without spin–orbit coupling or phonons, as the bare bands' conductivity masses, averaged over each edge's carriers at 300 K", "program": "The DFT code and BoltzTraP2 26.3.1"}, "notes": ["A carrier's mass is the harmonic mean over directions.", "The distance to the next band is the least at one k-point, among the states within 0.1 eV of the edge.", "The masses are averaged over magnetic domains.", "The moments are held in their order, which a real crystal may have lost at 300 K. Another order, even of nearly the same energy, can halve or double a heavy mass.", "Values are capped at 50 mₑ. A heavier mass is only rough, and the interpolation's noise can make it far too light.", "In reality an actinide's 5f bands are much changed by spin–orbit coupling and by correlation, which are left out, so the figures for any edge that is made of them are only a rough guide.", "The remaining notes are on the crystal's structure and ground state.", "Nearly all the compounds of Cm from which the hull is built are copies of like elements' compounds, so a missing competing phase is likelier than usual.", "r²SCAN binds monovalent Cu in oxides too weakly against divalent Cu and the metal, by about 0.1 eV for each Cu atom in our test against measurement. So it makes Cu₂O unstable against CuO and Cu, though the real one is stable.", "r²SCAN can choose the wrong magnetic order, or give one to a crystal that really has none."], "caution": "Some of these results are doubtful; see the notes after them.", "values": {"electron_mass_mₑ": 7.7, "electron_masses_by_direction_mₑ": {"along c": 3.0, "along a": 33, "along b": 34}, "electron_density_of_states_mass_mₑ": 6.0, "effective_density_of_conduction_states_at_300_K_per_cm3": 3.7e+20, "distance_to_the_next_conduction_band_of_its_spin_eV": 0.28, "hole_mass_mₑ": 17, "hole_masses_by_direction_mₑ": {"along c": 6.5, "along b": "over 50", "along a": "over 50"}, "hole_density_of_states_mass_mₑ": 8.4, "effective_density_of_valence_states_at_300_K_per_cm3": 6.1e+20, "distance_to_the_next_valence_band_of_its_spin_eV": 0.21}, "structure": {"cell": {"a": 9.491, "b": 9.61, "c": 5.835}, "sites": [["Ba", "4e", 0.25, 0.25, 0], ["La", "4j", 0, 0.1742, 0.5], ["Cu", "2a", 0, 0, 0], ["Cu", "2b", 0.5, 0, 0], ["Cm", "4h", 0.3272, 0, 0.5], ["O", "4f", 0.25, 0.25, 0.5], ["O", "8n", 0, 0.3635, 0.2414], ["O", "8o", 0.1432, 0, 0.2388]], "relaxed_in": "r²SCAN", "starting_structure": "a guess, made by putting other elements into another crystal's structure, with its cell estimated from like compounds, by learned potentials and a fit to DFT's volumes"}, "ground_state": {"method": "r²SCAN", "program": "dft", "energy_above_hull_meV_per_atom": 5, "magnetic_order": "antiferromagnetic", "kind_of_order_is_decided_in_this_method": false}, "notes_on_the_results": {"notes": ["Holes: 6.48 mₑ along c, 77 along b and 87 along a, with a harmonic mean of 16.8. Their density-of-states mass, with all bands and valleys, is 8.42 mₑ. At the edge's own wavevector, the next band of its spin lies 0.33 eV lower. Among the states within 0.1 eV of the edge, that vertical distance falls to about 0.21 eV.", "The gap of these bands, 1.26 eV, is well under HSE06's, 3.30, so their edges may be other states than the real ones, or have other shapes.", "The magnetic cell is twice as large as the crystal's primitive cell. That folds the bands, so the next band can be the same one, brought from another wavevector.", "The remaining notes are on the crystal's structure and ground state.", "The magnetic order is undecided, since the lowest states are too close to rank with confidence.", "Without a U, the gap in r²SCAN of a compound with moments on an open d shell can be several times too narrow.", "A further run with spin–orbit coupling ended with markedly other moments than the ground state's, which may or may not be the coupling's doing."], "on_the_method": {"known_error": "We have no test on magnets or on bands as narrow as its electrons' and holes', whose masses depend strongly on the functional, and whose real carriers often hop as small polarons."}}, "run_times": {"this_property": ["r²SCAN single point with band energies, 6 runs (36 atoms, 80 k-points, spin-polarised): from 4.9 min to 15 min (both of those: bands at 160 k-points) on 16 vCPUs, summing to 56 min.", "BoltzTraP2, band interpolation and Boltzmann transport (36 atoms, 10 bands, 109 irreducible k-points): 3 s on 4 vCPUs (AMD EPYC).", "Together these used 15 vCPU-hours."]}}